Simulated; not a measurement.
{"formula": "Ta2Nb9", "space_group": "C2/m", "property": "optical response and colour of a metal", "method": {"name": "r²SCAN", "program": "dft", "known_error": "In our tests on 21 metals, its reflectance near 633 nm missed the measured one by 4 percentage points in the median, but by 19 to 28 in copper, TiN and AuAl₂, and in an earlier test by 38 in VN."}, "notes": ["The spectrum is that of independent particles, without local fields or spin–orbit coupling. The free electrons' damping isn't calculated, but taken as 0.1 eV. The transitions between bands are smeared by 0.1 eV, and their lifetimes, which would smooth peaks and dips, are left out.", "A reflectance is a flat surface's at normal incidence, and the colour is that of its mirror reflection in daylight. They and ε are means over polarisations. The film is free-standing and has that mean ε, and the sunlight is AM1.5G. The sphere is far smaller than the wavelength, and a value for a range is a mean over photon energy. The dip is the lowest clear local minimum from 390 to 750 nm, and its place is only rough.", "The lowest plasmon is taken as the first energy at which ε₁ rises through zero with an ε₂ under 2, or under 5 if that zero is sharp. The strongest peak of energy loss can lie far higher. Over 8 eV ε₁ often grazes zero, so the plasmon can be many eV wide, and another zero could have counted. Its energy hasn't been tested against measurement."], "structure": {"cell": {"a": 13.621, "b": 4.685, "c": 7.17, "beta": 119.93}, "sites": [["Ta", "4i", 0.2717, 0, 0.3653], ["Nb", "2a", 0, 0, 0], ["Nb", "4i", 0.0906, 0, 0.4547], ["Nb", "4i", 0.1826, 0, 0.9057], ["Nb", "4i", 0.3647, 0, 0.8214], ["Nb", "4i", 0.4556, 0, 0.2749]], "relaxed_in": "r²SCAN", "starting_structure": "a guess, made by putting other elements into another crystal's structure, and relaxing or resizing it with learned potentials"}, "values": {"unscreened_plasma_energy_of_free_electrons_eV": 7.46, "least_unscreened_plasma_energy_over_polarisations_eV": 7.33, "polarisation_of_plasmon_and_onset": "none, as they are those of the mean ε", "lowest_plasmon_eV": 13.47, "interband_onset_eV": null, "reflectance_percent": {"450 nm": 55, "550 nm": 51, "633 nm": 52, "650 nm": 53}, "permittivity_at_633_nm": {"ε1": -2.0, "ε2": 15}, "dip_in_reflectance": {"wavelength_nm": 580, "reflectance_percent": 50}, "interband_ε2": {"0.5 eV": 29, "0.75 eV": 10, "1 eV": 8.7, "1.25 eV": 11, "1.5 eV": 12, "2 eV": 15, "3 eV": 19, "5 eV": 24}, "plasmonic_quality_−ε1/ε2_at_633_nm": 0.13, "colour_CIELAB": {"L*": 77, "a*": 2, "b*": -3, "C*": 4}, "sunlight_absorbed_by_an_opaque_piece_percent": 31, "daylight_through_a_10_nm_film_percent": 25, "width_of_hyperbolic_range_eV": 0.0, "absorption_of_a_small_sphere_in_water_um2_per_um3": {"400 to 700 nm": 14, "700 to 1350 nm": 4.5}, "mean_interband_ε2_from_800_to_2500_nm": 12}, "ground_state": {"method": "r²SCAN", "program": "dft", "energy_above_hull_meV_per_atom": 2, "magnetic_order": "none"}, "notes_on_the_results": {"notes": ["The free electrons' plasma energy is 7.46 eV (7.7 at 50° from a, 7.4 at 20° from c and 7.3 along b). The mean ε₁ first rises through zero at 2.09 eV, but with an ε₂ of 16 that is too damped to count as a plasmon. The lowest zero that is sharp, or has little loss, is the plasmon at 13.47 eV.", "Up to 8 eV, the mean ε₂ of the transitions between bands has local peaks of 21 at 2.8 eV and 25 at 4.9 eV. It is already over 1 at 0.3 eV, the lowest energy that is looked at, so no onset is given. A clear window, in which it stays under 1 just above the plasmon, is looked for only where the plasmon lies under 5 eV.", "Between 0.5 and 5 eV, a small sphere of it in water absorbs with its most prominent peak at 3.84 eV, where its cross-section for each volume is 28 μm² per μm³ and ε is −0.01 + 14i for the polarisation that absorbs most. The sphere's plasmon needs ε₁ near −3.5 and a small ε₂."]}, "run_times": {"this_property": ["r²SCAN single point with independent-particle optics (11 atoms, 288 k-points, 114 empty bands): 26 min on 16 vCPUs (AMD EPYC)."]}}